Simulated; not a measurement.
{"what": "The passage of one Cs atom through monolayer 1H-TaS₂ with one S vacancy in the upper face.", "series": ["Metals through monolayer 1H-TaS₂ with one S vacancy in the upper face (the metal changes)", "Cs through openings in monolayer 1H-TaS₂ (the opening changes)", "Cs through sheets with one chalcogen vacancy in the upper face (the sheet changes)"], "method": "Plane-wave PAW DFT in our DFT code, with a smooth cutoff about 330 eV, Gaussian smearing of 0.1 eV, a dipole correction and a search for lower electronic states at each minimum and top. Structures, and every value that names no other method, are from rev-vdW-DF2 on a shifted 2×2 k-mesh, at its own lattice constant. The values of r²SCAN+rVV10, RPBE are single points at those structures, and not their own minima or saddles. RPBE has no dispersion. In our tests r²SCAN+rVV10 made cells of this sheet magnetic with no guest, which is probably false and makes that method's values noisy. Each value under energies includes the change that rev-vdW-DF2 gave on a shifted 4×4 k-mesh. The periodic cell is neutral, with one guest, and the sheet free-standing, with no substrate, metal film or field. Energies are static, with no zero-point or thermal terms, and with collinear spin and no spin–orbit coupling.", "search": "The learned potential PET-MAD-S 1.6 proposed the structures: it dropped the atom on up to ten spots of each face (or of one, where they're alike) and put it at 16 random places in the sheet, all within 2.5 Å of the defect's middle, and relaxed 11 ways through, of which 3 had their minima relaxed in DFT. The minima and tops given here were then relaxed in rev-vdW-DF2, with every atom free and the cell fixed, the tops by a climbing elastic band. The atom was also dropped into the widest channel in rev-vdW-DF2 itself. The path is the lowest over all those hops, which may be joined through copies by symmetry. Hops that looked far lower than the highest weren't climbed. No path was tried on which the atom stays behind in place of one of the sheet's, so a lower route may exist.", "lab_check": "The barriers are unchecked, as we found no measured one for a metal's passage through a known opening. Against related measurements, mostly on supported sheets or bulk crystals, r²SCAN+rVV10 missed two of our marks. Taking a top under the free atom's energy plus 0.3 eV as passable, it gave 4 of 5 reported outcomes (3 of them inferred with DFT's help), but not the only one that was blocked, Au at bilayer silica. For K on graphene it gave a binding 46% (0.46 eV) stronger, and a height just over 7% lower, than those on graphite, against marks of 25% and 7%. It met our marks on 6 bond lengths in graphene's holes (1.2% off on average; 4 are EXAFS fits of N-doped carbon powders) and on adatoms' sites and magnetism (5 of 6 right, but not Co's site).", "known_errors": "The search can miss a lower path or minimum. A second one, with other random starts and twice the effort, moved 5 of 58 random cases' barriers by over 0.1 eV: one down by 0.4 eV (53%), and four up by 8 to 14%. Another learned potential led DFT to a barrier over 0.1 eV lower in 2 of 27 (by 4 to 5%), and to such a deeper minimum in 1 of 28 (by 7% of its binding). Cells about twice as large moved 10 barriers by 0.05 eV on average (1.5% of their mean, but 45% of the smallest), and their binding energies by up to 7%, though the cases that depend most on the k-mesh weren't among them. In 4 cases VASP, on the same structures, differed by up to 0.02 eV in the barrier (at most 8%) and up to 0.13 eV in the binding energy (29% of that one).", "definitions": "A minimum counts if the guest has pulled none of the sheet's atoms from its place and lies within 3.3 Å of the defect's axis, or else only where no other was found. A landing is the lowest such one that an atom dropped from that side relaxed into, which can lie within the sheet, or at which the proposed paths stopped at over 2.1 Å from the middle on that side, if the way from there has the same top. A barrier is the path's top over that landing, so it leaves out the energy to get away again afterwards. The binding energy is the free atom's and the empty sheet's, less that of the deepest minimum that counts, which needn't lie on the path. A height is over the sheet's middle plane, as that lies about the atom. The solid metal is bcc Cs.", "empty_sheet": {"cell": "Ta16S31", "unstrained_lattice_constant_A": 3.325, "faces_are_alike": false, "widest_straight_channel_radius_to_the_nuclei_A": 1.9, "cell_moment_muB": {"rev-vdW-DF2": 0.0, "r²SCAN+rVV10": 0.07, "RPBE": 0.0}, "work_function_of_the_upper_face_eV": 5.92, "about": "This is the lowest form that was found from starts near the plain cut. One whose atoms have hopped to other sites could be lower.", "largest_move_as_the_opening_relaxed_A": 0.66}, "free_atom_moment_muB": {"rev-vdW-DF2": 1.0, "r²SCAN+rVV10": 1.0, "RPBE": 1.0}, "energies": {"barrier_from_above_eV": {"rev-vdW-DF2": 8.37, "r²SCAN+rVV10": 8.8, "RPBE": 8.69}, "barrier_from_below_eV": {"rev-vdW-DF2": 8.33, "r²SCAN+rVV10": 8.79, "RPBE": 8.68}, "binding_energy_eV": {"rev-vdW-DF2": 3.37, "r²SCAN+rVV10": 3.64, "RPBE": 2.86}, "top_over_the_free_atom_eV": {"rev-vdW-DF2": 5.0, "r²SCAN+rVV10": 5.16, "RPBE": 5.82}, "deepest_minimum_over_the_solid_metal_eV": {"rev-vdW-DF2": -2.65}, "top_over_the_solid_metal_eV": {"rev-vdW-DF2": 5.72}, "deepest_minimum_over_an_adatom_on_the_perfect_sheet_eV": {"rev-vdW-DF2": 0.24, "r²SCAN+rVV10": 0.08, "RPBE": 0.27}, "top_over_an_adatom_on_the_perfect_sheet_eV": {"rev-vdW-DF2": 8.61, "r²SCAN+rVV10": 8.88, "RPBE": 8.95}}, "rates": {"about": "log₁₀ of the passages a second of an atom at the upper landing, by Arrhenius's law with an assumed, and not calculated, attempt frequency of 10¹³ per second. It leaves out getting away on the far side, and the atom's leaving by easier ways.", "at_100_C": {"rev-vdW-DF2": -100.0, "r²SCAN+rVV10": -105.9, "RPBE": -104.4, "spread_in_decades": 5.8}, "at_400_C": {"rev-vdW-DF2": -49.7, "r²SCAN+rVV10": -52.9, "RPBE": -52.1, "spread_in_decades": 3.2}}, "landing_from_above": {"nearest_neighbours_A": {"S": [3.78, 3.79, 3.79, 3.79, 3.8, 3.8], "Ta": [4.24, 4.24, 4.24]}, "guest_hirshfeld_moment_muB": 0.0, "guest_bader_charge_e": 0.88, "largest_move_of_a_sheet_atom_A": 0.1, "cell_moment_muB": {"rev-vdW-DF2": 0.0, "r²SCAN+rVV10": 0.04, "RPBE": 0.0}, "work_function_of_the_upper_face_eV": 4.58}, "landing_from_below": {"height_A": -4.12, "nearest_neighbours_A": {"S": [3.3, 3.49, 3.5]}, "guest_hirshfeld_moment_muB": 0.0, "guest_bader_charge_e": 0.89, "largest_move_of_a_sheet_atom_A": 0.19, "cell_moment_muB": {"rev-vdW-DF2": 0.0, "r²SCAN+rVV10": 0.06, "RPBE": 0.0}, "work_function_of_the_upper_face_eV": 5.85}, "top_of_the_path": {"height_A": -0.47, "nearest_neighbours_A": {"S": [2.89, 2.94, 3.04, 3.14, 3.34, 3.61], "Ta": [3.19, 3.33, 3.38, 3.7, 3.85, 4.18]}, "guest_hirshfeld_moment_muB": 0.0, "guest_bader_charge_e": 0.65, "sheet_bonds_opened": ["S–Ta from 2.38 to 5.80 Å", "S–Ta from 2.42 to 4.31 Å", "S–Ta from 2.49 to 4.78 Å", "S–Ta from 2.49 to 4.17 Å"], "sheet_bonds_made": ["S–Ta from 5.08 to 2.50 Å", "S–Ta from 3.89 to 2.44 Å", "S–Ta from 3.95 to 2.49 Å"], "largest_move_of_a_sheet_atom_A": 2.62, "cell_moment_muB": {"rev-vdW-DF2": 0.0, "r²SCAN+rVV10": 0.0, "RPBE": 0.0}, "work_function_of_the_upper_face_eV": 5.48, "energy_of_bending_the_sheet_alone_eV": 6.19}, "lower_minimum_away_from_the_opening": {"under_the_deepest_that_counts_eV": 0.08, "height_A": 4.31, "from_the_axis_A": 5.21, "nearest_neighbours_A": {"S": [3.31, 3.37, 3.42], "Ta": [4.32]}}, "path": {"about": "From above to below, in rev-vdW-DF2, without the finer mesh. Energies count from the landing from above, and the images' include the smearing's entropy.", "steps": [{"minimum_eV": 0.0, "nearest_neighbours_A": {"S": [3.78, 3.79, 3.79, 3.79, 3.8, 3.8], "Ta": [4.24, 4.24, 4.24]}}, {"hop": "climbed", "top_eV": 8.39, "images_height_A": [3.15, 2.71, 2.63, 1.23, -0.47, -2.81, -4.22, -4.11, -4.12], "images_eV": [0.0, 1.31, 3.17, 6.55, 8.4, 5.83, 2.83, 1.32, 0.04], "images_cell_moment_muB": [0, 0, 0, 0, 0, 0, 0, 0, 0]}, {"minimum_eV": 0.03, "height_A": -4.12, "nearest_neighbours_A": {"S": [3.3, 3.49, 3.5]}}], "crosses_this_far_from_the_axis_A": 1.1, "higher_paths_tops_eV": [8.51, 9.2]}, "structures": {"about": "Cartesian positions in Å, from rev-vdW-DF2, of the guest and of 24 of the sheet's atoms about its way.", "cell": [[13.302, 0.0, 0.0], [-6.651, 11.52, 0.0], [0.0, 0.0, 17.0]], "empty": ["Ta -1.92 1.11 -0.05", "S 0.00 0.00 -0.91", "Ta -3.37 3.79 0.00", "S -1.64 2.89 1.57", "S -1.68 2.93 -1.62", "Ta 0.00 -2.22 -0.06", "S 1.67 -2.86 1.57", "S 1.70 -2.92 -1.63", "Ta 1.93 1.11 -0.06", "S 3.31 -0.02 1.57", "S 3.38 -0.01 -1.63", "Ta 0.00 3.83 -0.02", "S 1.64 2.88 1.57", "S 1.68 2.93 -1.63", "Ta 3.33 -1.92 -0.02", "Ta -4.97 1.02 0.00", "S -3.32 -0.02 1.57", "S -3.37 -0.01 -1.62", "S -5.01 2.89 1.59", "S -5.02 2.90 -1.59", "Ta -1.61 -4.81 0.00", "Ta -3.32 -1.92 -0.02", "S -1.67 -2.86 1.57", "S -1.70 -2.92 -1.63"], "landing_from_above": ["Cs 0.00 0.01 3.47", "Ta -1.92 1.11 -0.14", "S 0.00 0.00 -0.99", "Ta -3.36 3.80 0.01", "S -1.62 2.84 1.55", "S -1.69 2.96 -1.65", "Ta 0.00 -2.22 -0.13", "S 1.65 -2.83 1.56", "S 1.72 -2.94 -1.64", "Ta 1.92 1.11 -0.14", "S 3.27 -0.02 1.56", "S 3.41 -0.02 -1.65", "Ta 0.00 3.85 -0.03", "S 1.62 2.84 1.55", "S 1.69 2.96 -1.65", "Ta 3.32 -1.92 -0.03", "Ta -4.97 1.01 0.01", "S -3.27 -0.02 1.56", "S -3.41 -0.02 -1.65", "S -5.00 2.88 1.61", "S -5.02 2.89 -1.57", "Ta -1.61 -4.81 0.01", "Ta -3.32 -1.92 -0.03", "S -1.65 -2.83 1.56", "S -1.72 -2.94 -1.64"], "landing_from_below": ["Cs -0.76 -0.43 -3.90", "Ta -1.94 1.13 0.04", "S 0.00 0.00 -0.72", "Ta -3.36 3.79 -0.03", "S -1.64 2.92 1.60", "S -1.66 2.89 -1.62", "Ta 0.00 -2.25 0.04", "S 1.71 -2.89 1.60", "S 1.68 -2.88 -1.62", "Ta 1.95 1.13 0.01", "S 3.35 -0.03 1.59", "S 3.35 -0.01 -1.62", "Ta 0.01 3.84 -0.02", "S 1.65 2.92 1.59", "S 1.67 2.91 -1.62", "Ta 3.33 -1.91 -0.02", "Ta -4.98 1.02 -0.02", "S -3.35 -0.03 1.60", "S -3.35 -0.01 -1.61", "S -5.01 2.90 1.56", "S -5.00 2.89 -1.62", "Ta -1.61 -4.82 -0.02", "Ta -3.34 -1.93 -0.01", "S -1.71 -2.89 1.60", "S -1.68 -2.90 -1.61"], "top_of_the_path": ["Cs -1.11 0.30 -0.79", "Ta -2.81 3.05 -1.57", "S 1.39 -0.94 -1.51", "Ta -3.86 4.02 0.87", "S -1.78 2.92 0.61", "S -0.90 3.28 -2.82", "Ta 0.18 -2.52 -0.06", "S 1.75 -2.79 1.66", "S 1.74 -3.57 -1.61", "Ta 2.17 1.00 -0.33", "S 3.28 -0.09 1.45", "S 3.88 0.10 -1.81", "Ta 0.13 3.94 -0.56", "S 1.38 2.66 1.23", "S 1.94 2.87 -1.87", "Ta 3.30 -1.96 -0.28", "Ta -5.13 1.04 0.06", "S -3.40 -0.09 1.32", "S -3.66 0.91 -2.10", "S -5.25 2.63 2.09", "S -5.21 3.12 -1.14", "Ta -1.69 -4.93 0.26", "Ta -3.39 -2.28 0.56", "S -1.48 -2.92 1.83", "S -1.82 -2.91 -1.33"]}, "run_times": ["relaxation with rev-vdW-DF2 in our DFT code (3 atoms): 9 s on 8 vCPUs (AMD EPYC).", "starting structures, relaxed by the learned potential PET-MAD-S 1.6 (47 atoms): 53 s on 4 vCPUs (AMD EPYC).", "rev-vdW-DF2 relaxations in our DFT code, with searches for lower electronic states, 24 runs (47 to 48 atoms): 70 to 959 s each on 16 vCPUs (AMD EPYC, Intel Xeon).", "a search for resting places and paths, by the learned potential PET-MAD-S 1.6 (48 atoms): 557 s on 8 vCPUs (Intel Xeon).", "rev-vdW-DF2 climbing elastic band in our DFT code, with a search for lower electronic states at its top, 3 runs (48 atoms): 429 to 1,795 s each on 16 vCPUs (Intel Xeon).", "single points in our DFT code, with searches for lower electronic states, by rev-vdW-DF2, r²SCAN+rVV10, RPBE, 5 runs (1 to 48 atoms): 29 to 2,417 s each on 16 vCPUs (AMD EPYC, Intel Xeon).", "single points in our DFT code, with searches for lower electronic states, by rev-vdW-DF2 (47 atoms): 63 s on 16 vCPUs (AMD EPYC).", "rev-vdW-DF2 relaxation of the solid metal in our DFT code (1 atoms): 21 s on 8 vCPUs (AMD EPYC)."]}